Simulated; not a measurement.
{"formula": "Ag4(SeO4)I2", "space_group": "Pna2_1", "property": "spin–orbit splittings at the band edges", "method": {"name": "r²SCAN with spin–orbit coupling", "program": "dft", "known_error": "In our tests on 11 semiconductors with no atom heavier than tellurium, r²SCAN's split-off energies were typically 5% under the measured ones (in Carrier and Wei, arXiv:cond-mat/0403409), while its gaps are usually too narrow, and its spin splittings have had only one test against measurement (Sakano et al., arXiv:1205.3005)."}, "notes": ["The bands, and so the gap, were made self-consistent with spin–orbit coupling, with no atom moved.", "Coordinates of k are in the reciprocal axes of the conventional cell.", "The remaining notes are on the crystal's structure and ground state.", "r²SCAN puts Cu's and Ag's filled d levels too high, so such a compound's gap is typically 0.8 to 1.5 eV too narrow, and can close."], "values": {"r²SCAN_gap_without_the_coupling_eV": 1.27, "r²SCAN_gap_with_the_coupling_eV": 1.24, "valence_top_at": "near k = (0.5, 0.5, 0.48)", "conduction_bottom_at": "Γ", "valence_spin_splitting_meV": 0, "conduction_spin_splitting_meV": 0, "conduction_spin_splitting_coefficient_α_eV_Å": 0.05}, "structure": {"cell": {"a": 9.398, "b": 13.025, "c": 7.193}, "sites": [["Ag", "4a", 0.0277, 0.0227, 0], ["Ag", "4a", 0.034, 0.7609, 0.1854], ["Ag", "4a", 0.1193, 0.4114, 0.2564], ["Ag", "4a", 0.231, 0.1938, 0.1043], ["Se", "4a", 0.1856, 0.4307, 0.7583], ["I", "4a", 0.0474, 0.8139, 0.7714], ["I", "4a", 0.2402, 0.111, 0.7348], ["O", "4a", 0.1254, 0.3663, 0.9396], ["O", "4a", 0.1268, 0.3697, 0.5716], ["O", "4a", 0.1362, 0.5518, 0.7598], ["O", "4a", 0.1351, 0.9268, 0.2553]], "relaxed_in": "r²SCAN", "starting_structure": "a measured one from the Crystallography Open Database"}, "ground_state": {"method": "r²SCAN", "program": "dft", "energy_above_hull_meV_per_atom": 6, "magnetic_order": "none"}, "notes_on_the_results": {"notes": ["Without the coupling, neither edge is a threefold level that lies clear of the other bands, so no split-off energy is given.", "Spins at the valence edge: the band's two branches lie within 1 meV of each other. At the zone-boundary point k = (0.5, 0.5, 0.5) the level is fourfold, or nearly, so no one linear coefficient describes it. In the directions that were tried, a step of 0.004 Å⁻¹ parts the two levels nearest the gap as an α of up to 0.06 eV Å would, which doesn't count.", "Spins at the conduction edge: the band's two branches lie within 1 meV of each other. Near Γ they part by 2αk, with a linear coefficient α of 0.05 eV Å across [0 0 1] and next to nothing along it. The spins circle round the point at right angles to k, in Rashba's pattern. Their component along any one axis makes up at most 56% of their squared length, with each direction of k weighted by its splitting squared. Rashba's pattern makes up 100% of the spins' squared length, with the same weights."]}, "run_times": {"this_property": ["r²SCAN+SOC single point with band energies (44 atoms, 12 k-points, with a search for the band edges over many further k-points): 25 min on 16 vCPUs (Intel Xeon)."]}}